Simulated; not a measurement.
{"formula": "CsRb2GdF6", "space_group": "C2/m", "property": "Mössbauer parameters", "of": {"nucleus": "155Gd"}, "method": {"name": "r²SCAN", "program": "dft", "known_error": "In our tests its isomer shifts missed 17 measured ones by 0.02 mm/s on average, of a range of 0.7."}, "notes": ["The parameters are for atoms at rest. Velocities are for the γ ray of 86.5 keV. The coupling is eQVzz, for the ground level's tabulated quadrupole moment Q of +1270 mb (Stone, IAEA, INDC(NDS)-0833, 2021).", "The isomer shift is against a source in SmPd₃, from the density at the nucleus by a straight line that is fitted to the measured shifts of 17 sites. Thirteen of those sites are in closely related silicides, and none is in an oxide. In our tests on three metals, Vzz was 0.4 to 1.6 times the measured one.", "Spin–orbit coupling is left out, which can move the gradients at and beside Gd. In our tests it moved some heavy elements' by next to nothing, and Bi's in Bi₂Se₃ by over half.", "The gradients are those of the magnetic state, whose order, uneven filling of the orbitals or slight distortion can give a site a gradient or an asymmetry that the structure's symmetry forbids.", "Where the asymmetry is near 1, the signs and Vzz's axis say little.", "The remaining notes are on the crystal's structure and ground state.", "The gap of a halide in r²SCAN is typically 25 to 35% too narrow, by our tests.", "r²SCAN can choose the wrong magnetic order, or give one to a crystal that really has none."], "caution": "The crystal's structure or ground state is in some doubt; see the notes after the results.", "structure": {"cell": {"a": 11.615, "b": 6.81, "c": 6.912, "beta": 123.04}, "sites": [["Cs", "2a", 0, 0, 0], ["Rb", "4i", 0.2452, 0, 0.7179], ["Gd", "2d", 0, 0.5, 0.5], ["F", "4i", 0.2993, 0, 0.1618], ["F", "8j", 0.081, 0.2732, 0.3735]], "relaxed_in": "r²SCAN", "starting_structure": "a calculated one from the Alexandria database"}, "values": {"sites": {"Gd": {"isomer_shift_mm_per_s": 0.55, "quadrupole_coupling_mm_per_s": -1.36, "Vzz_1e21_V_per_m2": -3.09, "asymmetry": 0.81, "Vzz_axis": "along a"}}}, "ground_state": {"method": "r²SCAN", "program": "dft", "energy_above_hull_meV_per_atom": 38, "magnetic_order": "ferromagnetic", "kind_of_order_is_decided_in_this_method": false}, "notes_on_the_results": {"notes": ["No hyperfine field is given, since in our tests at Eu and Gd its contact part was 3 to 8 times the whole measured field.", "The remaining notes are on the crystal's structure and ground state.", "The magnetic order is undecided, since the lowest states are too close to rank with confidence."]}, "run_times": {"this_property": ["r²SCAN single point with electric field gradients (10 atoms, 192 k-points, spin-polarised): 34 s on 16 vCPUs (Intel Xeon)."]}}